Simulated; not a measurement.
{"formula": "AgZnSn", "space_group": "C2/m", "property": "Bader charges", "method": {"name": "r²SCAN, with Bader's analysis of the density", "program": "our DFT code", "known_error": "In our tests on over 100 crystals, our DFT code's and VASP's mean charges of an element differed by 0.01 e in the median, and by about 0.3 e at most, in perchlorates, where our DFT code's match a calculation with all the electrons."}, "notes": ["A Bader charge is not an oxidation state: in a salt it's usually smaller, and in an alloy it also counts how the atoms share the space.", "Our own script averages the atoms' charges, and gives any maximum of the density on a bond between two like atoms of a non-metal or metalloid to those atoms.", "Electrons between the atoms, as in an electride, count as an atom's unless the density has a maximum there.", "The values leave out spin–orbit coupling.", "The remaining notes are on the crystal's structure and ground state.", "r²SCAN puts grey tin, the reference for Sn, about 0.1 eV per atom too far below white tin, the metal (against the real difference in Mehl et al., arXiv:2010.07168). So a metal's formation energy can be about 0.1 eV too high for each Sn atom, as our fit to measured intermetallics also finds, with a wide scatter. That changes its energy above the hull only where elemental Sn is a competing phase."], "values": {"mean_charges_e": {"Ag": -0.23, "Zn": 0.14, "Sn": 0.09}, "mean_basin_volumes_Å3": {"Ag": 19.7, "Zn": 15.2, "Sn": 25.4}}, "structure": {"cell": {"a": 9.062, "b": 4.215, "c": 6.637, "beta": 107.83}, "sites": [["Ag", "4i", 0.1181, 0, 0.4086], ["Zn", "4i", 0.3983, 0, 0.3096], ["Sn", "4i", 0.327, 0, 0.8598]], "relaxed_in": "r²SCAN", "starting_structure": "a calculated one from the Alexandria database"}, "ground_state": {"method": "r²SCAN", "program": "our DFT code", "energy_above_hull_meV_per_atom": 127, "magnetic_order": "none"}, "run_times": {"this_property": ["Our DFT code, r²SCAN single point with Bader charges (6 atoms, 810 k-points): 71 s on 4 vCPUs (Intel Xeon)."]}}